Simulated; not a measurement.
{"fragment": "CCHCHCHCCC", "formula": "C7H3", "face": "CoAl(110)", "about": "Part of a network of reactions for the thermal atomic layer deposition of CoAl on itself. The slab was cut from the crystal at rev-vdW-DF2's lattice (a = 2.839 Å), and is 6.2 Å thick, with its lowest 50% of atoms held and Al and Co outermost. It's the face that NiAl and RhAl have lowest in rev-vdW-DF2, and its surface energy is 5% above that of CoAl's own lowest, (210), at the middle of the film's range of chemical potentials. In rev-vdW-DF2's tests of this slab with Cl, CO and an adatom, a finer k-mesh than the energies' moved an energy of adsorption by up to 0.02 eV (0.8%), a wider cell (where the site was the same) by 0.006 eV (0.3%), and more held layers by 0.04 eV (1.9%), where the percentages are of those energies' mean size. The clean slab has no moment in rev-vdW-DF2, but r²SCAN+rVV10 has a magnetic state that is 41 meV an atom lower, which isn't used.", "method": "Plane-wave PAW DFT. rev-vdW-DF2 made the structures and vibrations, from starts that learned potentials proposed, and r²SCAN+rVV10, optB88-vdW and RPBE are single points on those structures. optB88-vdW is close kin to rev-vdW-DF2, so their agreement shows little, and RPBE has no dispersion, so it binds large fragments too weakly. A star marks what is adsorbed. Each fragment is alone in its cell on a clean face, where a film that grows is crowded and rough. Energies are electronic, with no zero-point energy unless they say so. The slab is Al32Co32, with its lowest 32 atoms held, in a cell of 0.91 nm² by 25 Å, with a dipole correction. Its k-mesh is 2×2 shifted for structures and 3×3 shifted for energies, which are extrapolated from a Gaussian smearing of 0.2 eV. Each energy had a search for lower electronic states. rev-vdW-DF2's also tested for a magnet, and the other methods have spin only where it found one. Free molecules and solids were relaxed in rev-vdW-DF2 too, in cells and meshes of their own, and each method has one cutoff for them and the slab. Atoms count as bonded within 1.22 times the sum of their covalent radii plus 0.1 Å, and hollows of different stacking aren't told apart. Wavenumbers are with the slab held still, so by the reduced mass the stretch of a bond to one of its atoms is too low, by up to about half where that atom is much the lighter.", "search": "The learned potential PET-MAD relaxed 112 starts, which were made by docking it at random sites. It then tried 96 changes to the lowest. Another learned potential relaxed 144 more starts. DFT relaxed 5 of the proposed structures.", "known_errors": ["Against 9 binding energies of H, O and small molecules on Ru, Rh and Ir, derived from measurements, the mean absolute error was 0.33 eV (29% of the mean size) in rev-vdW-DF2, 0.49 (43%) in r²SCAN+rVV10, 0.33 (29%) in optB88-vdW and 0.29 (25%) in RPBE. In rev-vdW-DF2, all of them were too strong. RPBE's error is mostly that of NH₃ and two alkanes, which it binds too weakly or not at all. In rev-vdW-DF2, 7 differences between them of over 0.2 eV (0.61 on average) were 25% off, and 100% had the right sign. So rev-vdW-DF2 missed our pass mark (0.2 eV and 25%, with differences under 50% off and 85% right in sign). Trends between faces are barely tested. No measured case had a halogen, a precursor or a large ligand, or was on Mo or a compound.", "A random 75 early fragments were searched again, about three times as hard and from another seed. In rev-vdW-DF2 that found a state over 0.1 eV lower (3% of a mean formation energy) in 6 of them, by at most 0.8 eV. The larger ones among them had had about 50 to 65 starts on PET-MAD, where later ones have 112."], "first_starts_that_became_something_else_on_PET-MAD": {"cyclo[C(CC)CCHCHCH]*": 5, "cyclo[C(C)CCHCHCHC]*": 2, "cyclo[CCCCHCCHCH]*": 1, "cyclo[CCH(CHCCC)CH]*": 1}, "formation_energy_eV": {"reaction": "7 CH4(g) → CCHCHCHCCC* + 12.5 H2(g)", "rev-vdW-DF2": 8.83, "r²SCAN+rVV10": 9.75, "optB88-vdW": 8.9, "RPBE": 10.94, "range": "2.11 eV, 22% of their mean size (0.92 eV without RPBE)", "signs": "agree"}, "in_rev-vdW-DF2": {"bonded": "C to 2 Al and 1 Co (×2); C to 1 Al and 2 Co (×2)", "bonds_to_the_slab_Å": {"C1–Co(s)": [1.83], "C1–Al(s)": [2.05, 2.18], "C2–Co(s)": [1.98], "C2–Al(s)": [2.12, 2.53], "C3–Co(s)": [2.01, 2.09], "C3–Al(s)": [2.54], "C10–Co(s)": [1.87, 1.91], "C10–Al(s)": [2.15]}, "own_bonds_Å": {"C1–C2": 1.34, "C2–C3": 1.45, "C3–C4": 1.43, "C4–C6": 1.38, "C6–C8": 1.42, "C8–C10": 1.39}, "bader_charge_e": -2.49, "bader_charges_e": {"C1": -0.82, "C2": -0.57, "C3": -0.3, "C4": -0.01, "C6": -0.01, "C8": -0.04, "C10": -0.85}, "work_function_eV": {"clean": 5.0, "with_it": 4.47}, "d_band_centre_of_the_bonded_atoms_when_clean_eV": -0.72, "largest_move_of_a_slab_atom_Å": 0.34, "wavenumbers_cm-1": "82 166 182 274 312 335 369 380 420 454 506 522 538 555 713 771 819 901 936 1009 1130 1196 1222 1347 1413 1466 1510 3018 3036 3076", "poses_and_their_eV_above_it_on_the_structures_mesh": [["C to 1 Al and 2 Co; C to 1 Co; C to 1 Al and 1 Co; C to 2 Al and 2 Co", -0.02], ["C to 2 Al and 1 Co (×2); C to 1 Al and 2 Co (×2)", 0.0], ["C to 2 Al and 2 Co (×2); C to 1 Co (×2)", 0.09], ["C to 1 Al and 2 Co; C to 1 Al and 1 Co; C to 2 Al and 1 Co; C to 1 Co (×3); C to 2 Al and 2 Co", 0.14], ["C to 1 Al and 2 Co (×2); C to 1 Al and 1 Co; C to 2 Al and 1 Co", 0.35]], "structure_Å": "C1 0.00 0.00 1.14; C2 0.88 -0.99 1.33; C3 1.14 -2.40 1.47; C4 1.50 -2.92 2.76; H5 1.98 -2.22 3.46; C6 1.18 -4.18 3.23; H7 1.47 -4.43 4.25; C8 0.42 -5.15 2.52; H9 0.15 -6.07 3.06; C10 0.01 -5.02 1.20; Al(s) -0.47 -1.45 -0.24; Al(s) 1.49 1.02 -0.08; Co(s) -1.00 0.94 -0.07; Co(s) 2.17 -1.47 -0.09; Co(s) 0.55 -3.63 0.00; Al(s) 1.49 -6.03 0.02; Co(s) -0.98 -5.88 -0.12"}, "run_times": ["a search for a fragment's poses with the learned potential PET-MAD (74 atoms): 611 s on 16 vCPUs (Intel Xeon).", "relaxations with a learned potential, and not DFT (74 atoms): 18 s on one shared H100.", "rev-vdW-DF2 relaxation of a slab, 6 runs (64 to 74 atoms): 17 to 282 s each on 16 vCPUs (AMD EPYC, Intel Xeon).", "rev-vdW-DF2 single point on a slab, with a search for lower electronic states, 4 runs (64 to 74 atoms): 11 to 539 s each on 16 vCPUs (AMD EPYC, Intel Xeon).", "r²SCAN+rVV10 single point on a slab, with a search for lower electronic states, 2 runs (64 to 74 atoms): 66 to 104 s each on 16 vCPUs (AMD EPYC).", "optB88-vdW single point on a slab, with a search for lower electronic states, 2 runs (64 to 74 atoms): 23 to 32 s each on 16 vCPUs (AMD EPYC).", "RPBE single point on a slab, with a search for lower electronic states, 2 runs (64 to 74 atoms): 18 to 22 s each on 16 vCPUs (AMD EPYC).", "rev-vdW-DF2 force constants of an adsorbate by finite differences in the DFT code, 2 runs (74 atoms): 234 to 253 s each on 16 vCPUs (AMD EPYC)."]}